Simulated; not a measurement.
{"title": "The residual resistivity of Mo3Al (A15) with a long-range order of 0.89", "composition, at.%": {"Al": 25.0, "Mo": 75.0}, "the perfect crystal": "Mo3Al (A15), Pm-3n (223)", "series": ["The residual resistivity of Mo3Al (A15) as it loses its order", "The residual resistivity of aluminides with a long-range order of about 0.9"], "method": "The Kubo–Greenwood formula, summed by our own script on the levels and velocities of plane-wave PAW DFT in VASP 6.6.1, in r²SCAN, PBEsol and LDA, all on structures that PBEsol relaxed at 400 eV on 2×2×2 k-points. Each method has one self-consistent run on each cell, on 8 other inequivalent k-points, at 400 eV, with a Gaussian smearing of 0.1 eV and the PBE PAW datasets Al and Mo. The runs have no spin, and no moments were tried. A periodic cell conducts perfectly by itself, so each one's conductivity, as a mean over directions, was summed with an added scattering rate η of 0.1 to 0.5 eV (a Lorentzian's half width), and fitted to 1/(ρ + aη) + cη. The result is the cells' mean ρ, and the extrapolation is our own. The atoms are at rest, so it leaves out phonons, as well as grain boundaries, surfaces, spin–orbit coupling and localisation beyond the cell.", "structures found by": "Three supercells of different shapes each had 48 Al and 144 Mo sites. In each, 4 random atoms of each element swapped places. The long-range order is 1 less the shares of each element's sites that hold the other, so that 0 is random. Each cell was shaken and relaxed on the learned potential PET-MAD, and PBEsol then relaxed its atoms and its cell. The disorder is frozen in, and wasn't annealed. We didn't calculate whether the crystal would hold so much, or would hold it in this form, so a real film may instead have other defects, clusters or a second phase.", "our tests": "We compared about 680 of our results with about 3 defects for each 100 sites, in PBEsol, with the dilute limit by another method and program, which they needn't match exactly. In hosts with ample carriers, about 530 defects with no spin gave a median of 0.99 times that limit, with four fifths between 0.78 and 1.22 times, and all between 0.3 and 2.5. Another 70 weak scatterers, whose limit is under 5 µΩ·cm, gave 0.8 to 2.3 times, and 34 that were run with spin 0.2 to 1.9. In semimetals and other hosts with few carriers, 46 gave 0.1 to 3.3 times. That leaves out the cases that we call unresolved and ten whose guests lay in another place, and no larger amount was compared. The functionals share these errors, so their spread is no bound on them.", "lab check": "This method narrowly passed its lab check on crystals. r²SCAN (or PBEsol, for three with moments) was off by a factor of 1.32 on average, where our limit for passing is 1.35, against the measured residual resistivities of 21 crystals with 2 to 26% of vacancies or solutes. It gave 0.6 to 1.3 times the measured value, but 3.5 times for one nitride whose perfect crystal is unstable. It put in the right order all ten pairs that differ only in amount, and whose measured values differ by over 20%. None had interstitials or exchanged atoms, and none was of NiAl, TiN, Ru, Mo, Rh or Ir.", "results": {"r²SCAN": {"the residual resistivity, in µΩ·cm": 102, "the same from each cell alone, µΩ·cm": [106, 99.5, 101], "the same from η of 0.2 to 0.6 eV, µΩ·cm": 106, "the same for the perfect crystal, which should give zero, µΩ·cm": 5.1, "states at the Fermi level, per eV and atom": 0.46, "the perfect crystal's states there": 0.4, "energy over the perfect crystal, eV per atom": 0.054}, "PBEsol": {"the residual resistivity, in µΩ·cm": 103, "the same from each cell alone, µΩ·cm": [106, 101, 101], "the same from η of 0.2 to 0.6 eV, µΩ·cm": 107, "the same for the perfect crystal, which should give zero, µΩ·cm": 6.0, "states at the Fermi level, per eV and atom": 0.48, "the perfect crystal's states there": 0.4, "energy over the perfect crystal, eV per atom": 0.052}, "LDA": {"the residual resistivity, in µΩ·cm": 103, "the same from each cell alone, µΩ·cm": [106, 102, 101], "the same from η of 0.2 to 0.6 eV, µΩ·cm": 107, "the same for the perfect crystal, which should give zero, µΩ·cm": 6.0, "states at the Fermi level, per eV and atom": 0.48, "the perfect crystal's states there": 0.4, "energy over the perfect crystal, eV per atom": 0.054}}, "the methods' range, as % of their mean": 1, "the relaxed cells, in PBEsol": {"density, g/cm³": 8.8, "the perfect crystal's density, g/cm³": 8.84, "swelling over the perfect crystal with as many sites, % by volume (unsure by 0.5 points or more)": 0.5, "the largest principal strain of any cell against the perfect crystal, at equal volumes, % (unsure by up to 2 points)": 0.1, "rms move of the atoms from their sites, Å": 0.02, "shortest and typical distance from an atom of the first element to the nearest of the second, Å": {"Al–Al": [2.71, 4.24], "Al–Mo": [2.46, 2.73], "Mo–Mo": [2.34, 2.45]}}, "the first cell": {"vectors, Å": [[-0.001, -9.833, -9.847], [0.001, -9.829, 9.843], [-14.737, 0.0, -0.002]], "atoms, Å": [["Al", -9.81, -14.76, 0.0], ["Al", -7.37, -12.28, 2.45], ["Al", -9.83, -9.84, -4.94], ["Al", -7.35, -7.37, -2.46], ["Al", -7.35, -7.37, 2.46], ["Al", -9.82, -9.82, 4.94], ["Al", -7.37, -17.21, -2.46], ["Al", -7.35, -2.46, -2.45], ["Al", -9.83, -4.9, 0.01], ["Al", -7.37, -2.46, 2.46], ["Al", -9.82, -14.75, -4.92], ["Al", -7.36, -12.29, -2.47], ["Al", -9.83, -9.83, -9.85], ["Al", -7.37, -17.21, 2.44], ["Al", -4.94, -14.75, -0.01], ["Al", -4.92, -9.82, -4.93], ["Al", -2.47, -7.37, -2.46], ["Al", -4.9, -7.38, -3.7], ["Al", -4.9, -9.83, -0.01], ["Al", -2.47, -7.35, 2.45], ["Al", -4.92, -7.36, 3.7], ["Al", -4.92, -9.83, 4.92], ["Al", -2.46, -7.38, 7.39], ["Al", -4.9, -14.75, 4.92], ["Al", -2.47, -2.46, -2.44], ["Al", -4.9, -12.28, 6.15], ["Al", -4.91, -4.91, 0.01], ["Al", -2.45, -2.47, 2.46], ["Al", -4.91, -4.93, 4.93], ["Al", -2.46, -12.28, -2.48], ["Al", -4.91, -9.84, -9.84], ["Al", -2.45, -7.4, -7.39], ["Al", -12.28, -12.29, 2.46], ["Al", -11.06, -14.75, 2.43], ["Al", 0.0, -9.84, -4.92], ["Al", -12.29, -7.37, -2.47], ["Al", -0.01, -9.81, -0.01], ["Al", -12.28, -7.37, 2.46], ["Al", -14.73, -9.82, 4.92], ["Al", -12.28, -7.37, 7.38], ["Al", -0.02, -4.92, -4.9], ["Al", -12.28, -2.46, -2.46], ["Al", -14.73, -4.91, 0.0], ["Al", -12.28, -12.29, -7.39], ["Al", -14.74, -4.91, 4.91], ["Al", -12.28, -12.29, -2.47], ["Al", 0.0, -0.02, 0.01], ["Al", -12.29, -17.2, 2.46], ["Mo", -8.56, -14.75, 2.46], ["Mo", -6.14, -14.74, 2.48], ["Mo", -9.82, -12.31, 1.22], ["Mo", -9.81, -12.27, 3.69], ["Mo", -7.36, -11.05, -0.01], ["Mo", -7.38, -13.51, -0.02], ["Mo", -8.6, -9.83, -2.48], ["Mo", -6.14, -9.82, -2.45], ["Mo", -9.81, -7.39, -3.69], ["Mo", -9.82, -7.35, -1.23], ["Mo", -7.35, -6.14, -4.93], ["Mo", -7.37, -8.6, -4.94], ["Mo", -9.84, -9.85, 0.0], ["Mo", -8.61, -9.81, 2.46], ["Mo", -6.15, -9.83, 2.43], ["Mo", -9.82, -7.36, 1.23], ["Mo", -9.82, -7.38, 3.69], ["Mo", -7.39, -6.14, 0.0], ["Mo", -7.38, -8.61, -0.01], ["Mo", -8.6, -9.83, 7.39], ["Mo", -6.14, -9.85, 7.4], ["Mo", -9.82, -7.38, 6.15], ["Mo", -9.83, -17.21, -1.25], ["Mo", -7.36, -6.14, 4.93], ["Mo", -7.36, -8.6, 4.94], ["Mo", -9.84, -14.74, 4.88], ["Mo", -8.6, -4.91, -2.46], ["Mo", -6.14, -4.91, -2.45], ["Mo", -9.81, -12.28, 6.16], ["Mo", -9.82, -2.47, -1.23], ["Mo", -7.38, -11.06, 4.92], ["Mo", -7.36, -13.51, 4.92], ["Mo", -8.6, -4.92, 2.47], ["Mo", -6.14, -4.92, 2.46], ["Mo", -9.83, -2.45, 1.24], ["Mo", -9.83, -12.29, -6.16], ["Mo", -7.38, -1.23, 0.0], ["Mo", -7.37, -3.68, 0.0], ["Mo", -8.59, -14.75, -2.47], ["Mo", -6.14, -14.74, -2.48], ["Mo", -9.82, -12.28, -3.7], ["Mo", -9.83, -12.3, -1.25], ["Mo", -7.37, -11.07, -4.93], ["Mo", -7.37, -13.51, -4.92], ["Mo", -8.6, -9.84, -7.39], ["Mo", -6.15, -9.85, -7.38], ["Mo", -9.82, -17.2, 1.22], ["Mo", -9.81, -7.37, -6.15], ["Mo", -7.37, -15.98, -0.01], ["Mo", -7.36, -18.44, 0.0], ["Mo", -2.46, -12.27, 2.46], ["Mo", -3.68, -14.75, 2.44], ["Mo", -1.25, -14.76, 2.48], ["Mo", -4.93, -12.28, 1.21], ["Mo", -4.91, -12.28, 3.62], ["Mo", -2.45, -11.06, -0.01], ["Mo", -2.47, -13.52, -0.02], ["Mo", -3.68, -9.81, -2.46], ["Mo", -1.23, -9.82, -2.47], ["Mo", -4.91, -7.36, -1.17], ["Mo", -2.47, -6.16, -4.95], ["Mo", -2.47, -8.61, -4.94], ["Mo", -3.68, -9.8, 2.46], ["Mo", -1.23, -9.81, 2.46], ["Mo", -4.91, -7.36, 1.17], ["Mo", -2.44, -6.13, 0.0], ["Mo", -2.44, -8.6, 0.0], ["Mo", -3.68, -9.85, 7.39], ["Mo", -1.22, -9.83, 7.38], ["Mo", -4.92, -7.39, 6.22], ["Mo", -4.91, -17.22, -1.25], ["Mo", -2.46, -6.14, 4.93], ["Mo", -2.46, -8.59, 4.92], ["Mo", -3.68, -4.92, -2.44], ["Mo", -1.21, -4.92, -2.45], ["Mo", -4.91, -2.46, -1.15], ["Mo", -2.46, -11.06, 4.93], ["Mo", -2.47, -13.51, 4.92], ["Mo", -3.68, -4.92, 2.45], ["Mo", -1.22, -4.91, 2.46], ["Mo", -4.91, -2.46, 1.25], ["Mo", -4.91, -12.3, -6.14], ["Mo", -2.45, -1.23, 0.0], ["Mo", -2.45, -3.69, 0.0], ["Mo", -3.68, -14.75, -2.46], ["Mo", -1.22, -14.75, -2.47], ["Mo", -4.91, -12.29, -3.7], ["Mo", -4.9, -12.28, -1.26], ["Mo", -2.46, -11.07, -4.93], ["Mo", -2.46, -13.51, -4.92], ["Mo", -3.68, -9.85, -7.38], ["Mo", -1.23, -9.85, -7.38], ["Mo", -4.92, -17.22, 1.23], ["Mo", -4.93, -7.37, -6.23], ["Mo", -2.47, -15.98, 0.0], ["Mo", -2.45, -18.44, 0.0], ["Mo", -14.73, -14.75, 0.0], ["Mo", -13.59, -14.74, 2.47], ["Mo", -14.74, -12.28, 1.23], ["Mo", 0.0, -12.28, 3.7], ["Mo", -12.3, -11.05, -0.01], ["Mo", -12.27, -13.52, -0.01], ["Mo", -13.51, -9.83, -2.46], ["Mo", -11.05, -9.83, -2.47], ["Mo", -0.02, -7.38, -3.69], ["Mo", -14.74, -7.37, -1.24], ["Mo", -12.29, -6.15, -4.94], ["Mo", -12.28, -8.61, -4.93], ["Mo", -13.51, -9.84, 2.46], ["Mo", -11.05, -9.83, 2.47], ["Mo", -14.74, -7.36, 1.23], ["Mo", 0.0, -7.36, 3.69], ["Mo", -12.27, -6.14, -0.01], ["Mo", -12.28, -8.59, 0.0], ["Mo", -13.51, -9.83, 7.38], ["Mo", -11.05, -9.83, 7.39], ["Mo", 0.0, -7.36, 6.15], ["Mo", -14.73, -17.22, -1.23], ["Mo", -12.28, -6.14, 4.92], ["Mo", -12.28, -8.59, 4.92], ["Mo", -13.5, -4.91, -2.47], ["Mo", -11.04, -4.91, -2.46], ["Mo", -0.02, -12.28, 6.16], ["Mo", 0.0, -2.46, -1.23], ["Mo", -12.28, -11.05, 4.93], ["Mo", -12.28, -13.51, 4.92], ["Mo", -13.51, -4.91, 2.46], ["Mo", -11.05, -4.91, 2.47], ["Mo", -14.73, -2.46, 1.23], ["Mo", -14.74, -12.3, -6.16], ["Mo", -12.28, -1.24, 0.0], ["Mo", -12.28, -3.68, 0.0], ["Mo", -13.51, -14.75, -2.48], ["Mo", -11.05, -14.75, -2.45], ["Mo", -14.74, -12.3, -3.7], ["Mo", -0.01, -12.29, -1.23], ["Mo", -12.28, -11.07, -4.93], ["Mo", -12.28, -13.52, -4.93], ["Mo", -13.51, -9.84, -7.38], ["Mo", -11.06, -9.83, -7.39], ["Mo", -14.73, -17.22, 1.22], ["Mo", 0.0, -7.38, -6.14], ["Mo", -12.28, -15.99, -0.01], ["Mo", -12.29, -18.45, 0.0]]}, "run_times": ["relaxations with the learned potential PET-MAD, and not DFT, 4 runs (192 atoms): 23 to 35 s each on 4 vCPUs (AMD EPYC, Intel Xeon).", "PBEsol relaxation, in VASP, 4 runs (192 atoms): 812 to 1,803 s each on 32 vCPUs (AMD EPYC, Intel Xeon).", "r²SCAN single point with optical matrix elements, in VASP, 6 runs (192 atoms): 1,149 to 2,596 s each on 32 vCPUs (AMD EPYC, Intel Xeon).", "PBEsol single point with optical matrix elements, in VASP, 6 runs (192 atoms): 1,169 to 1,918 s each on 32 vCPUs (AMD EPYC, Intel Xeon).", "LDA single point with optical matrix elements, in VASP, 6 runs (192 atoms): 914 to 2,210 s each on 32 vCPUs (AMD EPYC, Intel Xeon)."]}